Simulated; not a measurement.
{"formula": "ScVF7", "space_group": "Cmcm", "property": "relaxed structure and formation energy", "method": {"name": "r²SCAN+U (U = 1 eV on V)", "program": "dft", "known_error": "On oxides and halides with a U in our tests, it missed measured formation enthalpies by 0.03 eV per atom and volumes by 1% on average. Its competing phases and elements may have used any of our builds. Put on one zero, their energies agreed within 0.13 meV per atom in nine of ten, but about one magnetic run in fifty ended in another state."}, "notes": ["A learned potential took the relaxation's first steps, and DFT finished it. No distortion of lower symmetry was looked for, except any that an order of spins or orbitals brings, so the crystal may be unstable against one.", "The hull is built from a list of measured and predicted phases of these elements, in the same method. Most of those were relaxed by a learned potential and then loosely by DFT, which in a few left the potential's cell as it was.", "The energies of the metals with a U, and of O₂, F₂ and Cl₂, each have a shift that is fitted to measured formation enthalpies.", "In our tests on fluorides of Cr and Co, the method favoured the metal's higher valence by about 0.2 eV per metal atom, which bears on the energy above the hull.", "A label such as F1 counts that element's sites, in the structure's order.", "The formation energy is relative to hcp Sc (ferromagnetic in r²SCAN, unlike the real metal; the moments lower that metal by about 40 meV per Sc atom), V's fitted energy and F₂'s fitted energy.", "Its gap is called direct or indirect in the zone of the magnetic cell, which is twice as large as the crystal's primitive cell and folds its bands.", "In our tests on five chlorides and bromides, the gap in r²SCAN with a U was up to 1.5 eV too narrow. We have tested no fluoride, whose gap may be several eV too narrow.", "r²SCAN+U can choose the wrong magnetic order, or give one to a crystal that really has none.", "A U can give moments to a compound with one d electron that really has none, as it does the metal SrVO₃, and VO₂, whose ions really pair."], "caution": "Some of these results are doubtful; see the notes after them.", "values": {"formation_energy_eV_per_atom": -3.561, "energy_above_hull_meV_per_atom": 0, "band_gap_eV": 1.71, "gap_is_direct": true, "least_direct_gap_eV": 1.71, "density_g_per_cm3": 3.32, "volume_Å3_per_atom": 12.71, "magnetic_order": "antiferromagnetic", "kind_of_order_is_decided_in_this_method": true, "net_moment_μB_per_formula_unit": 0.0, "dimensions_of_bonding": 3, "is_polar": false, "nearest_neighbours_Å": {"V–F": 1.74, "Sc–F": 2.03}, "neighbours": {"Sc": "7 F (2 at 2.03, 4 at 2.07 and 1 at 2.23 Å)", "V": "6 F (1 at 1.74, 1 at 1.81 and 4 at 1.88 Å) [VF₆ octahedron]", "F1": "2 Sc at 2.03 Å (180° apart)", "F2": "1 V at 1.81 Å and 1 Sc at 2.23 Å (V–F–Sc 180°)", "F3": "1 V at 1.74 Å", "F4": "1 V at 1.88 Å and 1 Sc at 2.07 Å (V–F–Sc 163°)"}, "shortest_distances_of_other_pairs_Å": {"Sc–V": 3.91}, "lowest_mixture_of_other_formulas": [{"formula": "VF4", "space_group": "P2_1/c", "share_of_atoms": 0.556, "formation_energy_eV_per_atom": -2.985}, {"formula": "ScF3", "space_group": "Pm-3m", "share_of_atoms": 0.444, "formation_energy_eV_per_atom": -4.272, "structure_is_from": "the Materials Project"}], "energy_above_that_mixture_meV_per_atom": -4}, "structure": {"cell": {"a": 5.653, "b": 15.289, "c": 5.296}, "sites": [["Sc", "4c", 0, 0.1009, 0.25], ["V", "4c", 0, 0.3652, 0.25], ["F", "4a", 0, 0, 0], ["F", "4c", 0, 0.2466, 0.25], ["F", "4c", 0, 0.4788, 0.25], ["F", "16h", 0.2359, 0.3624, 0.5007]], "relaxed_in": "r²SCAN+U (U = 1 eV on V)", "before_relaxation": {"source": "a guess, made by putting other elements into another crystal's structure, and relaxing or resizing it with learned potentials", "space_group": "P2_1/m", "cell": {"a": 5.611, "b": 5.293, "c": 8.282, "beta": 109.38}, "sites": [["Sc", "2e", 0.1025, 0.25, 0.1989], ["V", "2e", 0.3617, 0.25, 0.7294], ["F", "2a", 0, 0, 0], ["F", "2e", 0.2479, 0.25, 0.4978], ["F", "2e", 0.4687, 0.25, 0.9539], ["F", "4f", 0.1216, 0.5018, 0.7244], ["F", "4f", 0.4012, 0.0007, 0.2744]]}}, "notes_on_the_results": {"notes": ["The crystal's relaxation began in space group P2_1/m with 18 atoms in the primitive cell, and ended within 0.03 Å of the higher symmetry of space group Cmcm.", "Through its 7 F, Sc shares corners with 2 Sc and 5 V. Through its 6 F, V shares corners with 5 Sc.", "Another structure of this formula, one built by analogy with a form of YSnF₇, in space group C222_1, is level with the crystal, and has nearly the same volume.", "Occupations of the d shells' natural orbitals, out of 1 for each spin, with U = 1 eV on V: V, majority 0.98, 0.31, 0.24, 0.20 × 2 and minority 0.28, 0.23, 0.17 × 2, 0.11.", "The electrons with a U may settle in several states, and this is the lowest that a search found in this cell."]}, "run_times": {"relaxation_and_ground_state": ["The learned potential PET-OMat, first guess at the structure, which DFT may not use (18 atoms): 10 s on 4 vCPUs (Intel Xeon).", "r²SCAN+U single point, 6 runs (18 atoms): from 9 s (36 k-points, light settings) to 29 s (36 k-points, spin-polarised, light settings) on 4 vCPUs (AMD EPYC), summing to 2.0 min.", "r²SCAN+U single point, 9 runs (36 atoms, spin-polarised): from 7 s (18 k-points, light settings) to 47 s (105 k-points) on 16 vCPUs (AMD EPYC), summing to 2.5 min.", "r²SCAN+U search for the lowest filling of the orbitals (18 atoms, 12 k-points, spin-polarised, light settings): 38 s on 4 vCPUs (AMD EPYC).", "r²SCAN+U search for the lowest filling of the orbitals (36 atoms, 9 k-points, spin-polarised, light settings): 14 s on 16 vCPUs (AMD EPYC).", "r²SCAN+U relaxation, 4 runs (spin-polarised): from 21 s (18 atoms, 36 k-points, 10 steps) to 31 s (36 atoms, 18 k-points, 6 steps) on 16 vCPUs (AMD EPYC), summing to 1.7 min.", "r²SCAN+U single point with band energies, 2 runs (36 atoms, 105 k-points, spin-polarised): 87 s (bands at 102 k-points) and 3.0 min (bands at 139 k-points) on 16 vCPUs.", "Together these used 2.5 vCPU-hours."]}}